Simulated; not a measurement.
{"formula": "Y2MnF8", "space_group": "C2/m", "property": "band gap and magnetic moments under pressure", "method": {"name": "r²SCAN+U (U = 1.7 eV on Mn), from cells of slightly less and more volume with the shape and atoms relaxed, at 0 K", "program": "dft", "known_error": "In our tests of r²SCAN on nine mostly stiff crystals without moments, the gap's dE/d ln V was on average 1.0 eV from the measured one and its dE/dP 7 meV per GPa, though a soft crystal's error per GPa can be many times that, and those tests say nothing of a magnet's slopes."}, "notes": ["The remaining notes are on the crystal's structure and ground state.", "In our tests on five chlorides and bromides, the gap in r²SCAN with a U was up to 1.5 eV too narrow. We have tested no fluoride, whose gap may be several eV too narrow.", "r²SCAN+U can choose the wrong magnetic order, or give one to a crystal that really has none."], "values": {"gap_slope_with_pressure_meV_per_GPa": 67.9, "gap_slope_with_log_volume_eV": -5.02, "least_direct_gap_slope_with_log_volume_eV": -5.31, "log_moment_slope_with_log_volume": 0.0, "hydrostatic_bulk_modulus_GPa": 74.0}, "structure": {"cell": {"a": 14.352, "b": 3.612, "c": 5.321, "beta": 109.79}, "sites": [["Y", "4i", 0.3262, 0, 0.317], ["Mn", "2a", 0, 0, 0], ["F", "4i", 0.0936, 0, 0.4305], ["F", "4i", 0.1773, 0, 0.9619], ["F", "4i", 0.2813, 0, 0.676], ["F", "4i", 0.4596, 0, 0.1814]], "relaxed_in": "r²SCAN+U (U = 1.7 eV on Mn)", "starting_structure": "a calculated one from the Alexandria database"}, "ground_state": {"method": "r²SCAN+U", "program": "dft", "energy_above_hull_meV_per_atom": 47, "band_gap_eV": 5.98, "magnetic_order": "antiferromagnetic"}, "notes_on_the_results": {"notes": ["With 2% less and more volume (steps of 0.02 in ln V), and the shape and atoms relaxed, in the same magnetic order, the pressure changes by +1.53 and −1.43 GPa, which is a bulk modulus of 74.0 GPa. Each 1% of volume changes a by 0.86%, b by −0.10% and c by 0.17%, and the angles too.", "The r²SCAN+U gap changes by +105 meV when squeezed and by −96 meV when stretched, so dE/d ln V is −5.02 eV and dE/dP is 67.9 meV per GPa.", "The least direct gap changes by +110 meV when squeezed and by −103 meV when stretched, so its dE/d ln V is −5.31 eV and its dE/dP is 71.7 meV per GPa.", "The integral of the spin density's size, which is 0.45 μB per atom, changes by 0.00% when squeezed and by 0.00% when stretched, so d ln m/d ln V is 0.00."]}, "run_times": {"this_property": ["r²SCAN+U relaxation in a fixed cell, 9 runs (22 atoms, 175 k-points, spin-polarised): from 44 s (2 steps) to 71 s (5 steps) on 16 vCPUs (AMD EPYC), summing to 8.7 min.", "r²SCAN+U single point with band energies, 3 runs (22 atoms, 175 k-points, bands at 69 k-points, spin-polarised): 29 to 39 s each on 16 vCPUs (AMD EPYC), summing to 97 s.", "Together these used 2.7 vCPU-hours."]}}